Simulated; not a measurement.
{"formula": "Ag6TaVSe8", "space_group": "P-4m2", "property": "piezoelectric response", "method": {"name": "r²SCAN+rVV10, from the Berry phases and stresses of strained cells, the Born charges and the vibrations at Γ, at 0 K, with the response to a field in r²SCAN", "program": "dft", "known_error": "In our tests of r²SCAN on three crystals like wurtzite, d₃₃ was 2 to 20% from the measured one, and a soft crystal's coefficients, or those whose electrons' and atoms' parts largely cancel, can be much further off."}, "notes": ["The coefficients are the independent ones of one domain, in Voigt's notation, with x along a and y in the plane of a and b. e is for a held strain, and d for a free crystal. Both change sign in the inverted crystal.", "The values leave out spin–orbit coupling.", "The remaining notes are on the crystal's structure and ground state.", "r²SCAN+rVV10 puts Cu's and Ag's filled d levels too high, so such a compound's gap is typically 0.6 to 1.1 eV too narrow, and can close."], "caution": "Some of these results are doubtful; see the notes after them.", "values": {"largest_longitudinal_e_C_per_m2": 0.1, "largest_longitudinal_d_pC_per_N": 9.6, "largest_shear_d_pC_per_N": 16.8, "size_of_hydrostatic_d_pC_per_N": 0.0, "largest_longitudinal_g_mV_m_per_N": 172, "largest_thickness_coupling_k2_percent": 0.6, "largest_shear_thickness_coupling_k2_percent": 2.5, "largest_clamped_film_e31f_C_per_m2": 0.14, "largest_harvesting_figure_GPa": 0.37, "e_C_per_m2": {"e15": -0.08, "e31": -0.08}, "d_pC_per_N": {"d15": -16.6, "d31": -8.4}, "elastic_constants_GPa": {"C11": 34.7, "C12": 24.6, "C13": 12.5, "C33": 47.0, "C44": 5.0, "C66": 17.1}}, "structure": {"cell": {"a": 8.651, "c": 6.121}, "sites": [["Ag", "1a", 0, 0, 0], ["Ag", "1b", 0.5, 0.5, 0], ["Ag", "4i", 0.2489, 0.2489, 0.5], ["Ta", "1c", 0.5, 0.5, 0.5], ["V", "1d", 0, 0, 0.5], ["Se", "4j", 0.2249, 0, 0.2743], ["Se", "4k", 0.2661, 0.5, 0.2669]], "relaxed_in": "r²SCAN+rVV10", "starting_structure": "a guess, made by putting other elements into another crystal's structure, and relaxing or resizing it with learned potentials"}, "ground_state": {"method": "r²SCAN+rVV10", "program": "dft", "energy_above_hull_meV_per_atom": 44, "magnetic_order": "none"}, "notes_on_the_results": {"notes": ["The longitudinal e is largest in size along (x, y, z) = (0.82, 0.00, 0.58), at −0.10 C/m². Of that, +0.09 comes from the electrons with the atoms held, and −0.19 from the atoms' shifts.", "A plate's most nearly longitudinal thickness vibration has a coupling k² of up to 0.6%, with the plate's normal along (x, y, z) = (0.82, 0.00, 0.58). Along it, the static permittivity with the cell held is 6.1, and the stiffness against stretching is 31 GPa. A shear thickness vibration's k² is up to 2.5%, with the normal along (x, y, z) = (0.50, 0.50, 0.71). Its motion is along (x, y, z) = (0.71, −0.71, 0.00), with an e of 0.08 C/m² in size and a stiffness at zero field of 5.0 GPa. The static permittivity along that normal is 6.2.", "In a film that its substrate holds in the plane, the transverse coefficient e₃₁,f, which is the charge on its faces for a stretch in the plane, is up to 0.14 C/m² in size, with the film's normal along (x, y, z) = (0.54, 0.00, 0.84). With that normal, e₃₁,f is +0.14 C/m² for a stretch along (x, y, z) = (0.00, 1.00, 0.00), against +0.05 for one across that. Of the +0.14, −0.13 comes from the electrons with the atoms held, and +0.27 from the atoms' shifts. The harvesting figure e₃₁,f²/ε is up to 0.37 GPa, with the normal along (x, y, z) = (0.55, 0.00, 0.84), where the film's relative permittivity is 6.2.", "In size, the largest longitudinal d is 9.6 pC/N, along (x, y, z) = (0.82, 0.00, 0.58). The largest voltage coefficient g of a plate with electrodes on its faces, which is d over the free crystal's permittivity, both along its normal, is 172 mV m/N, along (x, y, z) = (0.82, 0.00, 0.58). The largest shear coefficient of any cut is 16.8 pC/N in size, with the field along c, and the shear in the plane normal to the field. The crystal isn't polar, so an equal pressure on all sides gives no polarisation.", "The lowest vibration at Γ, at 13 cm⁻¹, is too near zero to tell whether the crystal would distort."]}, "run_times": {"this_property": ["r²SCAN+rVV10 finite-difference Γ-point phonons with their ground state (16 atoms, 54 k-points): 2.9 min on 16 vCPUs (AMD EPYC).", "r²SCAN DFPT permittivity and Born charges with their ground state (16 atoms, 54 k-points, further k-points of its own for the field's response): 39 s on 16 vCPUs (AMD EPYC).", "r²SCAN+rVV10 single point with Berry-phase polarisation (16 atoms, 96 k-points): 50 s on 4 vCPUs (AMD EPYC).", "r²SCAN+rVV10 single point with Berry-phase polarisation, 4 runs (16 atoms, 96 k-points): 17 to 31 s each on 16 vCPUs (AMD EPYC), summing to 95 s.", "Together these used 85 vCPU-minutes."]}}